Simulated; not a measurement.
{"formula": "In2Se2S", "space_group": "C2/m", "property": "point defect", "of": {"defect": "interstitial H"}, "method": {"name": "r²SCAN+rVV10 supercell at one k-point, searched from several starting structures in PBEsol, corrected for its size, and set against HSE06's band edges", "program": "VASP 6.6.1, with our DFT code for the band edges and the permittivity, and pydefect 0.10.1 for the correction", "known_error": "Hydrogen's levels were 0.07 eV from measured ones on average in eight semiconductors; formation energies were 0.5 eV off for Schottky and Frenkel pairs, nearly all in halides, and a like calculation of neutral oxygen vacancies was 0.8 eV off."}, "notes": ["Charges from +1 to −1 were calculated, in a supercell of 50 atoms whose images lie 10.4 Å apart. There, at one mean-value k-point, away from Γ, VASP relaxed ten defect structures with PBEsol, and then, with r²SCAN+rVV10, the best at each charge that the defect held. A relaxation stops, often at its first step in the second functional, once it is predicted to gain under 4 meV more in the first or 8 meV in the second, and that gain is counted. One that runs out of steps may have up to 50 meV left. The size correction (after Kumagai and Oba) uses a static permittivity of 8.2 to 15.2 by axis.", "Only its likeliest places were calculated, so a lower one may have been missed. Only the nearest neighbours are listed, so longer bonds may be left out.", "The remaining notes are on the crystal's structure and ground state.", "The gap in r²SCAN+rVV10 is typically 20 to 30% too narrow, by our tests."], "caution": "Some of these results are doubtful; see the notes after them.", "values": {"host_band_gap_eV": 1.99, "stable_charges": [1, -1], "transition_levels": [{"charges": "+1/-1", "above_valence_band_eV": 1.69, "below_conduction_band_eV": 0.3}], "formation_energy_with_fermi_level_at_valence_band_top_eV": {"+1": -0.25, "-1": 3.13}, "formation_energy_with_fermi_level_in_mid_gap_eV": 0.74, "growth_for_these_energies": {"favours_the_defect": "most", "chemical_potentials_from_elements_at_0_K_eV": {"H": -0.71}, "in_equilibrium_with": ["H₂ gas at 1000 K and 1 bar"]}}, "structure": {"cell": {"a": 20.118, "b": 3.967, "c": 6.797, "beta": 88.14}, "sites": [["In", "4i", 0.1189, 0, 0.4444], ["In", "4i", 0.3357, 0, -0.0011], ["Se", "4i", 0.1009, 0, 0.8141], ["Se", "4i", 0.4396, 0, 0.7226], ["S", "4i", 0.2209, 0, 0.2099]], "relaxed_in": "r²SCAN+rVV10", "starting_structure": "a calculated one from the Alexandria database"}, "ground_state": {"method": "r²SCAN+rVV10", "program": "our DFT code", "energy_above_hull_meV_per_atom": 45, "magnetic_order": "none"}, "notes_on_the_results": {"notes": ["The perfect crystal gains by a distortion that a defect or a carrier set off in another calculation, so it is probably unstable at 0 K, and these numbers are for the undistorted form.", "Aligned by the mean electrostatic potential, HSE06's valence-band top lies 0.28 eV below r²SCAN+rVV10's, and its conduction-band bottom 0.16 eV above r²SCAN+rVV10's, whose gap is 1.55 eV with the supercell's settings. Unless it is said below, a deep level stays put while those edges move, so its depth changes by that edge's shift.", "The level (+1/−1) takes more than one electron at once (negative U), and there the charge 0 lies 0.17 eV higher with its electron self-trapped (and its self-interaction taken out).", "At a charge of +1, it has 1 S at 1.38 Å. At a charge of −1, it has 2 In at 2.00 Å.", "These further numbers aren't settled. The distortion that traps the electron costs 0.48 eV, so that its light would peak at 1.38 eV.", "With the Fermi level at the valence-band top, the formation energy is 1.61 eV at a charge of 0. By these runs that charge is never stable.", "H₂ is taken as no richer than at 1000 K and 1 bar, and all else is at 0 K. Steam and hydrogen's other gaseous compounds are counted only as solids at 0 K, so in a crystal that hydrogen reduces easily the true formation energy is higher. With the Fermi level less than 0.25 eV above the valence-band top its energy is below zero, so it would form until it had pushed the Fermi level back.", "The remaining notes are on the crystal's structure and ground state.", "The crystal's relaxation moved far from the starting structure."]}, "run_times": {"this_property": ["Our DFT code, r²SCAN single point, 2 runs (10 atoms): 8 s (36 k-points) and 16 s (144 k-points) on 4 vCPUs (AMD EPYC).", "Our DFT code, r²SCAN single point with band energies (10 atoms, 36 k-points, bands at 99 k-points): 9 s on 16 vCPUs (AMD EPYC).", "Our DFT code, r²SCAN single point with band energies, 2 runs (10 atoms, 36 k-points): 8 s (bands at 15 k-points) and 17 s (bands at 59 k-points) on 4 vCPUs (AMD EPYC).", "Our DFT code, HSE06 single point with band energies (10 atoms, 36 k-points, bands at 6 k-points): 94 s on 16 vCPUs (Intel Xeon).", "Our DFT code, r²SCAN single point with band energies (10 atoms, 100 k-points, bands at 4 k-points): 13 s on 4 vCPUs (Intel Xeon).", "Our DFT code, r²SCAN DFPT Γ-point phonons, permittivity and Born charges with their ground state (10 atoms, 60 k-points, 240-point k-mesh for the density and further k-points of its own for the field's response): 96 s on 16 vCPUs (Intel Xeon).", "pydefect, finite-size charge corrections, 17 runs: 1 to 4 s each on 4 vCPUs (AMD EPYC), summing to 41 s.", "Its runs, timed or not, include those on the perfect crystal, and any on an element, but not those behind its hull of competing phases."]}}